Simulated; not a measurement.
{"subject": "A step of wet etching: the Si–C bond of Si(CH₃)₂(OH)–CH₃, attacked in water by OH⁻, with 3 further water molecules", "context": "The cluster is a free molecule that stands for one site of a low-k organosilicate, with no lattice to hold it. The etchant is met in TMAH, KOH and ammonia baths. Clusters and etchants are crossed systematically, so this needn't be a workable etch, and one step's rate isn't a film's etch rate.", "cluster_smiles": "C[Si:1](C)(O)[CH3:2]", "etchant_smiles": "[OH-:3]", "numbered_atoms": "1 is the centre, 2 leaves it, and 3 or an atom like it attacks. Protons on N, O, S and halogens are free to move, so the names are of the starting forms.", "total_charge": -1, "method": {"search": "A learned potential (OrbMol-v2), with a correction for the solvent that we fitted to DFT, searched at random for the complexes, intermediates and saddles, with protons passing directly or by way of the other molecules. It kept only paths on which the named etchant breaks the named bond, though a water may bind the centre too, and which leave the cluster's other bonds whole. So an attack by another of the molecules, on another bond or on a capping group may be faster. Most of that search ran on a quicker network that we taught to copy the potential, which then refined the lowest. All structures are closed shells, so no path by way of radicals, or of the solid's own electrons and holes, was searched.", "structures_and_vibrations": "B3LYP-D4 in PySCF, in a C-PCM continuum of water with SMD's radii (but at least 2 Å for metals), then converged the lowest candidates, followed each saddle downhill to both its ends by relaxations in short steps, and gave the vibrations, by differences of its forces. Its basis is def2-SVP on H to F, and def2-TZVP on heavier atoms without the main groups' f functions, with diffuse functions on N, chalcogens and halogens. Every structure, vibration and energy here is from DFT or beyond. ", "energies": "Final energies are single points by PySCF, in the def2-TZVPD basis with density fitting, in SMD's continuum of water at 25 °C, with SMD18's radii for Br and I and at least 2 Å for each metal. Elements past Kr have def2's scalar-relativistic core potentials, and there is no other relativity, no spin–orbit coupling and no counterpoise correction. The second continuum is C-PCM, with 1.2 times the van der Waals radii (1.32 Å for H, and at least 2.4 Å for metals) and no surface tensions. The values in a vacuum are on the same structures. There most ions with two or more negative charges don't bind their last electrons, which only the basis holds in. CCSD(T) is a composite estimate of its basis limit in a vacuum, with ωB97M-V's solvation energy added: Hartree–Fock in quadruple zeta, MP2's correlation extrapolated from triple and quadruple zeta (both by PySCF), and Psi4's DLPNO-CCSD(T) less its local MP2 in triple zeta, with its normal cut-offs, but for a tight one on pairs and looser ones on triples. The bases are jun-cc-pV(n+d)Z for H, B to F and Al to Cl, cc-pwCVnZ for the d block, and aug-cc-pwCVnZ less its highest diffuse shell for the heavier p block, with core potentials from Cu on. The d block's outer cores and the heavier p block's d shells are correlated, and other cores are frozen. On 14 small reactions of ours, the local approximation was 0.014 eV (0.6% of their mean size) from canonical CCSD(T) on average, and at most 0.04 eV (3%), and bound every complex a little too weakly.", "charges_and_bond_orders": "Charges, Wiberg's bond orders (both in intrinsic atomic orbitals) and frontier levels are ωB97M-V's in SMD. Atoms are numbered by their lines in that point's own structure, and angles are in degrees.", "free_energies": "A free energy adds to each method's energy the zero-point and thermal terms of a rigid rotor and harmonic oscillator, with Grimme's free-rotor entropy for soft modes, at 1 mol/L. Each state is the lowest arrangement that was found for it, with no symmetry number or entropy of conformers, so values are for one bond. Changes of conformer and of hydrogen bonds, the moves of protons away from an intermediate's centre or within the reactants' and products' complexes, and a metal's uptake of water are all taken to be fast.", "barriers_and_rates": "The barrier is the largest rise in free energy along the path, from the separate reactants, their complex, or any intermediate that is reached before that rise's top. B3LYP-D4, with estimated thermal terms, judges which minima off the path are so reached. But where such a minimum seemed deep enough to raise the barrier, and its way in lay within about 30 kJ/mol of that top, ωB97M-V at 25 °C settles it for all methods. Every method's barrier is along the path that is lowest by ωB97M-V, which needn't be its own lowest. Rates are Eyring's, with no tunnelling or recrossing. The continuum is that of pure water at 25 °C at every temperature, which is a rough stand-in for a hot or concentrated bath, and its own entropy is counted in the energy. Bringing molecules together costs a gas's entropy here, so a barrier from the separate reactants probably grows too fast with temperature, by roughly 15 kJ/mol in 100 K, and these rates give no reliable activation energy."}, "known_errors": "These calculations missed their check against measurements, in every method. On 31 measured rates of molecules in water, ωB97M-V's barriers are 13 kJ/mol (17%) off on average, which is over a hundredfold in rate. It orders 49 of 53 clearly different pairs of molecules' rates rightly, but its differences are about as far off as the measured ones are large. Against 19 etch rates of Si, Ge and their compounds, each taken as one site's barrier, it's 27 kJ/mol (30%) off, and orders only 16 of 21 clear pairs rightly, so it doesn't predict selectivities. Its 22 activation energies are 30 kJ/mol (51%) too low on average. No molecule tested an oxidation, fluoride's attack on Si, or any bond of Si or Ge but Si–O, and nothing tested HfO₂, ZrO₂, a low-k film or any III–V compound but AlN. Water's own path also runs in such a bath, so a barrier above water's doesn't mean that this etchant slows the step. In our own tests, three new searches in place of the one, with an earlier and less thorough way of following them up, moved 102 barriers by 4 kJ/mol (6%) on average, 13 of them by over 10, and by at most 26. Converging and vibrating the structures again in a triple-zeta basis on every atom moved 21 smaller cases' barriers by 1.2 kJ/mol (1.4%) on average, and by at most 4. The forces leave out the grid's response. Adding it, on a finer grid, moved 34 structures' free energies by 0.3 kJ/mol on average (0.4% of a typical barrier), and by at most 3.", "separate_reactants": {"about": "The zero of every level is the cluster alone at 1 mol/L, and the etchant together with its waters at 1 mol/L, each in the continuum.", "cluster": {"centre": "Si2", "centre's_charge": 1.61, "centre's_neighbours": [{"atoms": "Si2–C4", "group": "CH₃, which leaves", "length_ang": 1.867, "bond_order": 0.82, "charge": -0.92}, {"atoms": "Si2–C1", "group": "CH₃", "length_ang": 1.867, "bond_order": 0.82, "charge": -0.92, "angle_from_the_leaving_atom": 110}, {"atoms": "Si2–C3", "group": "CH₃", "length_ang": 1.862, "bond_order": 0.84, "charge": -0.91, "angle_from_the_leaving_atom": 112}, {"atoms": "Si2–O5", "group": "OH", "length_ang": 1.684, "bond_order": 0.73, "charge": -0.92, "hydrogen_bonds_accepted": 0, "angle_from_the_leaving_atom": 109}], "highest_filled_eV": -10.185, "lowest_empty_eV": 0.965}, "etchant_with_its_waters": {"molecules": "OH⁻ + 3 H₂O", "highest_filled_eV": -9.85}}, "mechanism": "direct: no adduct of the new group was found to lie on the path", "lowest_path_found": [{"point": "the reactants' complex", "molecules": "SiC₃H₉O⁻ + 4 H₂O", "free_energy_at_25_C_kJ_per_mol": {"ωB97M-V": 7.4, "PBE0-D3(BJ)": 4.9, "r²SCAN-D4": 1.9, "LC-ωPBE-D3(BJ)": 10.5, "CCSD(T)": 4.6, "ωB97M-V in C-PCM": 3.0}, "energy_without_thermal_terms_by_ωB97M-V_kJ_per_mol": -51.7, "centre": "Si2", "centre's_charge": 1.57, "centre's_neighbours": [{"atoms": "Si2–C5", "group": "CH₃, which leaves", "length_ang": 1.881, "bond_order": 0.79, "charge": -0.92}, {"atoms": "Si2–C1", "group": "CH₃", "length_ang": 1.88, "bond_order": 0.79, "charge": -0.92, "angle_from_the_leaving_atom": 109}, {"atoms": "Si2–C3", "group": "CH₃", "length_ang": 1.881, "bond_order": 0.79, "charge": -0.92, "angle_from_the_leaving_atom": 109}, {"atoms": "Si2–O4", "group": "O", "length_ang": 1.633, "bond_order": 0.87, "charge": -1.01, "hydrogen_bonds_accepted": 3, "angle_from_the_leaving_atom": 110}], "imaginary_modes_counted_as_real_per_cm": ["16i"]}, {"point": "saddle 1", "what": "Between the two ends of its descents, Si2–O6 forms, Si2–C5 breaks and H20 moves from O6 to C5.", "unstable_mode_per_cm": "392i", "that_mode_mostly_changes": ["C5–H20", "Si2–C5"], "free_energy_at_25_C_kJ_per_mol": {"ωB97M-V": 145.1, "PBE0-D3(BJ)": 155.4, "r²SCAN-D4": 147.8, "LC-ωPBE-D3(BJ)": 161.8, "CCSD(T)": 145.5, "ωB97M-V in C-PCM": 147.9}, "energy_without_thermal_terms_by_ωB97M-V_kJ_per_mol": 93.6, "centre": "Si2", "centre's_charge": 1.63, "centre's_neighbours": [{"atoms": "Si2–C5", "group": "CH₃, which leaves", "length_ang": 2.598, "bond_order": 0.26, "charge": -1.04}, {"atoms": "Si2–C1", "group": "CH₃", "length_ang": 1.892, "bond_order": 0.76, "charge": -0.91, "angle_from_the_leaving_atom": 171}, {"atoms": "Si2–C3", "group": "CH₃", "length_ang": 1.878, "bond_order": 0.8, "charge": -0.9, "angle_from_the_leaving_atom": 84}, {"atoms": "Si2–O4", "group": "OH", "length_ang": 1.688, "bond_order": 0.72, "charge": -0.91, "hydrogen_bonds_accepted": 0, "angle_from_the_leaving_atom": 83}, {"atoms": "Si2–O6", "group": "OH", "length_ang": 1.717, "bond_order": 0.64, "charge": -0.88, "hydrogen_bonds_accepted": 3, "angle_from_the_leaving_atom": 75}], "other_changing_bonds": [{"atoms": "C5–H20", "length_ang": 1.846, "bond_order": 0.12}]}, {"point": "the products' complex", "molecules": "SiC₂H₇O₂⁻ + CH₄ + 3 H₂O", "free_energy_at_25_C_kJ_per_mol": {"ωB97M-V": -92.7, "PBE0-D3(BJ)": -84.3, "r²SCAN-D4": -95.5, "LC-ωPBE-D3(BJ)": -86.1, "CCSD(T)": -96.5, "ωB97M-V in C-PCM": -88.1}, "energy_without_thermal_terms_by_ωB97M-V_kJ_per_mol": -146.4, "centre": "Si2", "centre's_charge": 1.69, "centre's_neighbours": [{"atoms": "Si2–C5", "group": "CH₄, which leaves", "length_ang": 4.168, "bond_order": 0, "charge": -0.67}, {"atoms": "Si2–C1", "group": "CH₃", "length_ang": 1.873, "bond_order": 0.77, "charge": -0.94}, {"atoms": "Si2–C3", "group": "CH₃", "length_ang": 1.869, "bond_order": 0.78, "charge": -0.93}, {"atoms": "Si2–O4", "group": "O", "length_ang": 1.614, "bond_order": 0.9, "charge": -1.03, "hydrogen_bonds_accepted": 3}, {"atoms": "Si2–O6", "group": "OH", "length_ang": 1.691, "bond_order": 0.69, "charge": -0.93, "hydrogen_bonds_accepted": 0}]}], "barrier": {"at_25_C_kJ_per_mol": {"ωB97M-V": 145.1, "PBE0-D3(BJ)": 155.4, "r²SCAN-D4": 147.8, "LC-ωPBE-D3(BJ)": 161.8, "CCSD(T)": 145.5, "ωB97M-V in C-PCM": 147.9}, "range_over_the_methods_kJ_per_mol": 16.7, "that_range_as_percent_of_ωB97M-V's_barrier": 12, "by_ωB97M-V_it_runs": "from the separate reactants to saddle 1", "its_parts_by_ωB97M-V_kJ_per_mol": {"energy_in_a_vacuum": 24.0, "the_continuum": 69.6, "zero_point_energy": 4.0, "thermal_enthalpy": 3.3, "minus_T_times_entropy": 44.2}, "the_same_rise_by_the_structures'_B3LYP-D4_kJ_per_mol": 181.6}, "rates": [{"celsius": 25, "barrier_by_ωB97M-V_kJ_per_mol": 145.1, "log10_of_the_rate_per_second_with_1_mol_per_L_of_etchant": {"ωB97M-V": -12.6, "PBE0-D3(BJ)": -14.4, "r²SCAN-D4": -13.1, "LC-ωPBE-D3(BJ)": -15.6, "CCSD(T)": -12.7, "ωB97M-V in C-PCM": -13.1}, "log10_of_the_dilute_rate_constant_from_the_separate_reactants_by_ωB97M-V_L_per_mol_s": -12.6}, {"celsius": 80, "barrier_by_ωB97M-V_kJ_per_mol": 154.0, "log10_of_the_rate_per_second_with_1_mol_per_L_of_etchant": {"ωB97M-V": -9.9, "PBE0-D3(BJ)": -11.4, "r²SCAN-D4": -10.3, "LC-ωPBE-D3(BJ)": -12.4, "CCSD(T)": -10.0, "ωB97M-V in C-PCM": -10.3}}], "another_path": {"mechanism": "associative: the centre takes a new group, and the bond breaks afterwards", "points": ["the reactants' complex", {"point": "saddle 2", "what": "Between the two ends of its descents, Si2–O6 forms.", "unstable_mode_per_cm": "110i", "that_mode_mostly_changes": ["Si2–O6"], "free_energy_at_25_C_kJ_per_mol": {"ωB97M-V": 73.1, "PBE0-D3(BJ)": 80.1, "r²SCAN-D4": 73.6, "LC-ωPBE-D3(BJ)": 82.4, "CCSD(T)": 76.7, "ωB97M-V in C-PCM": 72.7}, "energy_without_thermal_terms_by_ωB97M-V_kJ_per_mol": 6.9, "centre": "Si2", "centre's_charge": 1.55, "centre's_neighbours": [{"atoms": "Si2–C5", "group": "CH₃, which leaves", "length_ang": 1.888, "bond_order": 0.81, "charge": -0.89}, {"atoms": "Si2–C1", "group": "CH₃", "length_ang": 1.887, "bond_order": 0.81, "charge": -0.89, "angle_from_the_leaving_atom": 116}, {"atoms": "Si2–C3", "group": "CH₃", "length_ang": 1.883, "bond_order": 0.83, "charge": -0.88, "angle_from_the_leaving_atom": 120}, {"atoms": "Si2–O4", "group": "OH", "length_ang": 1.764, "bond_order": 0.6, "charge": -0.96, "hydrogen_bonds_accepted": 0, "angle_from_the_leaving_atom": 99}, {"atoms": "Si2–O6", "group": "OH", "length_ang": 2.327, "bond_order": 0.21, "charge": -0.88, "hydrogen_bonds_accepted": 2, "angle_from_the_leaving_atom": 83}], "other_imaginary_modes_counted_as_real_per_cm": ["3i"]}, {"point": "intermediate 1", "what": "an adduct", "molecules": "SiC₃H₁₁O₂⁻ + 3 H₂O", "free_energy_at_25_C_kJ_per_mol": {"ωB97M-V": 61.6, "PBE0-D3(BJ)": 70.2, "r²SCAN-D4": 65.8, "LC-ωPBE-D3(BJ)": 68.7, "CCSD(T)": 61.9, "ωB97M-V in C-PCM": 64.5}, "energy_without_thermal_terms_by_ωB97M-V_kJ_per_mol": -0.8, "centre": "Si2", "centre's_charge": 1.52, "centre's_neighbours": [{"atoms": "Si2–C5", "group": "CH₃, which leaves", "length_ang": 1.897, "bond_order": 0.8, "charge": -0.89}, {"atoms": "Si2–C1", "group": "CH₃", "length_ang": 1.896, "bond_order": 0.81, "charge": -0.88, "angle_from_the_leaving_atom": 121}, {"atoms": "Si2–C3", "group": "CH₃", "length_ang": 1.899, "bond_order": 0.81, "charge": -0.88, "angle_from_the_leaving_atom": 117}, {"atoms": "Si2–O4", "group": "OH", "length_ang": 1.951, "bond_order": 0.4, "charge": -0.86, "hydrogen_bonds_accepted": 2, "angle_from_the_leaving_atom": 90}, {"atoms": "Si2–O6", "group": "OH", "length_ang": 1.87, "bond_order": 0.47, "charge": -0.92, "hydrogen_bonds_accepted": 1, "angle_from_the_leaving_atom": 93}]}, {"point": "saddle 3", "what": "Between the two ends of its descents, Si2–C5 breaks and H20 moves from O6 to C5.", "unstable_mode_per_cm": "487i", "that_mode_mostly_changes": ["C5–H20"], "free_energy_at_25_C_kJ_per_mol": {"ωB97M-V": 146.9, "PBE0-D3(BJ)": 152.6, "r²SCAN-D4": 144.9, "LC-ωPBE-D3(BJ)": 164.0, "CCSD(T)": 148.3, "ωB97M-V in C-PCM": 140.1}, "energy_without_thermal_terms_by_ωB97M-V_kJ_per_mol": 84.5, "centre": "Si2", "centre's_charge": 1.65, "centre's_neighbours": [{"atoms": "Si2–C5", "group": "CH₃, which leaves", "length_ang": 2.593, "bond_order": 0.25, "charge": -1.02}, {"atoms": "Si2–C1", "group": "CH₃", "length_ang": 1.873, "bond_order": 0.8, "charge": -0.91, "angle_from_the_leaving_atom": 87}, {"atoms": "Si2–C3", "group": "CH₃", "length_ang": 1.873, "bond_order": 0.8, "charge": -0.91, "angle_from_the_leaving_atom": 86}, {"atoms": "Si2–O4", "group": "OH", "length_ang": 1.746, "bond_order": 0.6, "charge": -0.9, "hydrogen_bonds_accepted": 1, "angle_from_the_leaving_atom": 166}, {"atoms": "Si2–O6", "group": "OH", "length_ang": 1.695, "bond_order": 0.68, "charge": -0.9, "hydrogen_bonds_accepted": 2, "angle_from_the_leaving_atom": 74}], "other_changing_bonds": [{"atoms": "C5–H20", "length_ang": 1.734, "bond_order": 0.18}, {"atoms": "O6–H20", "length_ang": 1.038, "bond_order": 0.63}]}, "the products' complex"], "barrier_at_25_C_kJ_per_mol": {"ωB97M-V": 146.9, "PBE0-D3(BJ)": 152.6, "r²SCAN-D4": 144.9, "LC-ωPBE-D3(BJ)": 164.0, "CCSD(T)": 148.3, "ωB97M-V in C-PCM": 140.1}}, "net_reaction": {"about": "That bond's reaction with the neutral reagent, between separate molecules in the continuum with no explicit water, each at 1 mol/L but for water, which is pure. Against eight measured equilibria, ωB97M-V's net reactions are 28 kJ/mol (109%) too favourable for the four in which HF replaces a borate's OH, and 6 (47%) off on average for the rest.", "smiles": "C[Si](C)(C)O + O >> C + C[Si](C)(O)O", "free_energy_at_25_C_kJ_per_mol": {"ωB97M-V": -106.1, "PBE0-D3(BJ)": -99.4, "r²SCAN-D4": -109.3, "LC-ωPBE-D3(BJ)": -101.0, "CCSD(T)": -105.1, "ωB97M-V in C-PCM": -112.9}, "energy_without_thermal_terms_by_ωB97M-V_kJ_per_mol": -96.5}, "starts_in_the_search": 7955, "doubts": ["Some of these results are doubtful; see the notes after them."], "series": ["Si–CH₃, with OH or CH₃ on the centre, in which what changes is the number of CH₃ groups on the centre", "Si(CH₃)₂(OH)–CH₃ with each etchant"], "structures_ang": {"the separate cluster": ["C 0.911 1.222 0.912", "Si -0.200 0.143 -0.131", "C 0.673 -0.459 -1.662", "C -0.860 -1.277 0.886", "O -1.486 1.062 -0.714", "H 0.367 1.624 1.784", "H 1.302 2.073 0.330", "H 1.771 0.643 1.290", "H 1.034 0.386 -2.272", "H 1.545 -1.077 -1.388", "H 0.004 -1.074 -2.286", "H -1.527 -1.919 0.288", "H -0.032 -1.901 1.262", "H -1.428 -0.909 1.757", "H -2.073 1.462 -0.056"], "the reactants' complex": ["C 1.166 2.274 0.543", "Si 0.020 0.807 0.812", "C -1.759 1.405 0.688", "O 0.307 -0.352 -0.302", "C 0.309 0.132 2.543", "O -1.175 -2.484 -0.221", "O -0.119 0.237 -2.797", "O 2.708 -1.398 -0.369", "O -1.819 -1.994 -2.906", "H 0.985 3.068 1.287", "H 2.223 1.969 0.625", "H 1.020 2.711 -0.460", "H -1.965 1.825 -0.311", "H -1.974 2.189 1.434", "H -2.467 0.575 0.856", "H -0.577 -1.659 -0.215", "H 0.123 0.901 3.313", "H 1.349 -0.219 2.661", "H -0.358 -0.722 2.751", "H -0.574 -3.232 -0.089", "H 0.722 0.116 -3.260", "H 0.083 0.035 -1.819", "H 2.883 -1.717 0.528", "H 1.784 -0.988 -0.319", "H -1.655 -2.278 -1.978", "H -1.239 -1.203 -2.994"], "saddle 1": ["C -1.303 -1.102 -1.394", "Si -0.369 -0.829 0.229", "C -1.733 -0.740 1.516", "O 0.564 -2.236 0.204", "C 1.172 -0.247 2.238", "O 0.418 0.633 -0.211", "O 0.176 2.005 -2.655", "O -1.251 2.862 0.289", "O 2.713 -0.115 -1.741", "H -0.624 -1.158 -2.261", "H -2.011 -0.276 -1.578", "H -1.887 -2.037 -1.362", "H -2.666 -1.189 1.135", "H -1.457 -1.247 2.452", "H -1.945 0.314 1.762", "H 1.164 -2.245 0.965", "H 0.689 0.460 2.944", "H 1.138 -1.235 2.744", "H 2.248 0.031 2.212", "H 0.937 0.674 0.656", "H 0.272 1.513 -1.810", "H 0.761 1.541 -3.271", "H -1.159 3.413 -0.502", "H -0.677 2.085 0.109", "H 1.917 0.138 -1.227", "H 2.915 -1.014 -1.441"], "the products' complex": ["C 2.227 -0.407 0.273", "Si 0.894 0.823 -0.192", "C 1.601 2.184 -1.260", "O -0.369 0.090 -0.877", "C -1.133 -1.538 2.581", "O 0.436 1.642 1.215", "O -2.810 0.516 0.018", "O -0.476 -2.531 -0.996", "O -0.998 0.659 -3.370", "H 1.844 -1.152 0.991", "H 3.094 0.095 0.735", "H 2.585 -0.952 -0.617", "H 0.833 2.936 -1.504", "H 2.437 2.699 -0.758", "H 1.981 1.771 -2.210", "H -0.668 -2.819 -0.092", "H -1.782 -1.990 1.816", "H -0.091 -1.555 2.230", "H -1.444 -0.496 2.751", "H 0.031 1.096 1.906", "H -2.839 0.110 0.896", "H -1.867 0.361 -0.299", "H -1.218 -2.104 3.519", "H -0.419 -1.526 -0.931", "H -1.104 1.620 -3.409", "H -0.745 0.468 -2.414"], "saddle 2": ["C -0.567 -2.366 -0.197", "Si 0.833 -1.105 -0.307", "C 1.181 0.003 1.175", "O 2.219 -2.159 -0.025", "C 1.257 -0.511 -2.048", "O -0.914 0.415 -0.536", "O -1.396 3.084 1.867", "O -0.101 2.843 -0.617", "O -2.461 0.508 1.500", "H -1.322 -2.212 -0.983", "H -1.085 -2.278 0.773", "H -0.188 -3.398 -0.279", "H 1.978 -0.413 1.811", "H 0.282 0.143 1.794", "H 1.501 1.004 0.843", "H 2.325 -2.842 -0.702", "H 0.371 -0.477 -2.701", "H 1.674 0.510 -2.012", "H 2.011 -1.161 -2.524", "H -1.396 0.174 -1.339", "H -1.810 2.190 1.852", "H -0.885 3.102 1.026", "H 0.864 2.813 -0.542", "H -0.400 1.855 -0.633", "H -2.122 -0.139 2.135", "H -1.849 0.417 0.671"], "intermediate 1": ["C 0.009 0.947 1.375", "Si -0.435 0.026 -0.222", "C -1.963 -1.093 -0.363", "O 0.570 -1.485 0.494", "C 0.710 0.093 -1.732", "O -1.389 1.549 -0.738", "O -0.402 -2.319 2.818", "O 3.160 -0.941 0.706", "O 0.161 3.621 -1.325", "H 0.837 0.492 1.936", "H 0.267 1.997 1.163", "H -0.874 0.967 2.038", "H -1.702 -2.105 -0.713", "H -2.736 -0.687 -1.035", "H -2.424 -1.210 0.634", "H 0.512 -2.245 -0.103", "H 0.217 0.544 -2.609", "H 1.090 -0.900 -2.022", "H 1.590 0.719 -1.498", "H -1.913 1.385 -1.535", "H -1.328 -2.038 2.819", "H -0.044 -1.999 1.935", "H 2.178 -1.140 0.622", "H 3.318 -0.239 0.058", "H -0.416 2.827 -1.104", "H 1.006 3.235 -1.600"], "saddle 3": ["C 1.401 0.299 -1.703", "Si -0.184 -0.029 -0.760", "C -1.750 -0.164 -1.780", "O 0.045 -1.706 -0.330", "C -0.580 2.533 -0.792", "O -0.282 0.454 0.862", "O -1.609 -1.133 2.684", "O 0.848 -2.613 2.106", "O 1.833 0.029 2.516", "H 2.219 0.500 -0.991", "H 1.326 1.159 -2.384", "H 1.689 -0.590 -2.291", "H -1.737 -1.092 -2.378", "H -1.897 0.687 -2.458", "H -2.624 -0.220 -1.109", "H 0.172 -2.300 -1.082", "H 0.178 3.266 -0.441", "H -1.572 2.960 -0.534", "H -0.523 2.542 -1.896", "H -0.434 1.428 0.535", "H -0.908 -1.814 2.694", "H -1.246 -0.485 2.036", "H 1.332 -1.812 2.399", "H 0.568 -2.361 1.190", "H 1.093 0.245 1.889", "H 2.644 0.215 2.019"]}, "notes_on_the_results": {"doubts": ["The structures' own method gives a barrier 36 kJ/mol higher, so ωB97M-V's own saddle may lie elsewhere."]}, "run_times": ["search by a learned potential (OrbMol-v2) plus a model of solvation (26 atoms): 670 s on 32 vCPUs (AMD EPYC).", "convergence of saddles, with the descents to their ends, by B3LYP-D4 in C-PCM water, in PySCF, 3 runs (26 atoms): 463 to 897 s each on 8 vCPUs (AMD EPYC, Intel Xeon).", "relaxation of the lowest candidates by B3LYP-D4 in C-PCM water, in PySCF, 3 runs (26 atoms): 436 to 496 s each on 8 vCPUs (AMD EPYC, Intel Xeon).", "vibrations by B3LYP-D4 in C-PCM water, in PySCF, 6 runs (26 atoms): 464 to 617 s each on 16 vCPUs (AMD EPYC).", "def2-TZVPD single points in PySCF, in four functionals in SMD water, and in ωB97M-V also in C-PCM and a vacuum, 12 runs (3 to 26 atoms): 18 to 828 s each on 4 vCPUs (AMD EPYC, Intel Xeon).", "search by a learned potential (OrbMol-v2) plus a model of solvation, 3 runs (11 to 15 atoms): 20 to 298 s each on 16 vCPUs (AMD EPYC, Intel Xeon).", "relaxation of the lowest candidates by B3LYP-D4 in C-PCM water, in PySCF, 5 runs (3 to 15 atoms): 17 to 119 s each on 4 vCPUs (AMD EPYC).", "vibrations by B3LYP-D4 in C-PCM water, in PySCF, 5 runs (3 to 15 atoms): 7 to 264 s each on 4 vCPUs (AMD EPYC).", "search by a learned potential (OrbMol-v2) plus a model of solvation, 2 runs (3 to 5 atoms): 10 to 12 s each on 4 vCPUs (AMD EPYC)."]}